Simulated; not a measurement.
{"title": "The residual resistivity of Ni3Al (L12) with vacancies on sites of Ni, 12.0 for each 100 of all its sites, which is 16% of its Ni sites", "composition, at.%": {"Al": 28.4, "Ni": 71.6}, "the perfect crystal": "Ni3Al (L12), Pm-3m (221)", "series": ["The residual resistivity of Ni3Al (L12) with vacancies on sites of Ni", "The residual resistivity of Ni3Al (L12) with defects, about 12 for each 100 of all the crystal's sites", "The residual resistivity of aluminides with vacancies on sites of the other element, about 12 for each 100 of all the crystal's sites"], "method": "The Kubo–Greenwood formula, summed by our own script on the levels and velocities of plane-wave PAW DFT in VASP 6.6.1, in PBEsol, r²SCAN and LDA, all on structures that PBEsol relaxed at 400 eV on 2×2×2 k-points. Each method has one self-consistent run on each cell, on 8 other inequivalent k-points, at 400 eV, with a Gaussian smearing of 0.1 eV and the PBE PAW datasets Al and Ni. The moments are collinear and began parallel, but were free to turn over, and no other magnetic order was tried. Each spin's resistivity is fitted alone, and the two are combined in parallel, as if no spin flipped. PBEsol comes first, since r²SCAN tends to overestimate metals' moments. Since weak moments are easily lost, each run's charge first settled without spin, and moments of 0.4 μB on each Ni then had 20 steps of plain mixing, before Pulay's. The atoms' relaxation lacked that care, and may have had smaller moments or none. A periodic cell conducts perfectly by itself, so each one's conductivity, as a mean over directions, was summed with an added scattering rate η of 0.1 to 0.5 eV (a Lorentzian's half width), and fitted to 1/(ρ + aη) + cη. The result is the cells' mean ρ, and the extrapolation is our own. The atoms are at rest, so it leaves out phonons, as well as grain boundaries, surfaces, spin–orbit coupling and localisation beyond the cell.", "structures found by": "Three supercells of different shapes each had 52 Al and 156 Ni sites. In each, 25 random Ni atoms were taken out. Each cell was shaken and relaxed on the learned potential PET-MAD, and PBEsol then relaxed its atoms and its cell. The disorder is frozen in, and wasn't annealed. We didn't calculate whether the crystal would hold so much, or would hold it in this form, so a real film may instead have other defects, clusters or a second phase.", "our tests": "We compared about 680 of our results with about 3 defects for each 100 sites, in PBEsol, with the dilute limit by another method and program, which they needn't match exactly. In hosts with ample carriers, about 530 defects with no spin gave a median of 0.99 times that limit, with four fifths between 0.78 and 1.22 times, and all between 0.3 and 2.5. Another 70 weak scatterers, whose limit is under 5 µΩ·cm, gave 0.8 to 2.3 times, and 34 that were run with spin 0.2 to 1.9. In semimetals and other hosts with few carriers, 46 gave 0.1 to 3.3 times. That leaves out the cases that we call unresolved and ten whose guests lay in another place, and no larger amount was compared. The functionals share these errors, so their spread is no bound on them.", "lab check": "This method narrowly passed its lab check on crystals. r²SCAN (or PBEsol, for three with moments) was off by a factor of 1.32 on average, where our limit for passing is 1.35, against the measured residual resistivities of 21 crystals with 2 to 26% of vacancies or solutes. It gave 0.6 to 1.3 times the measured value, but 3.5 times for one nitride whose perfect crystal is unstable. It put in the right order all ten pairs that differ only in amount, and whose measured values differ by over 20%. None had interstitials or exchanged atoms, and none was of NiAl, TiN, Ru, Mo, Rh or Ir.", "doubts": ["Its moments began parallel, and its electrons' spins never flip. Unaligned moments or spin–orbit coupling could raise the value. r²SCAN tends to overestimate metals' moments.", "Some of these results are doubtful; see the notes after them."], "results": {"r²SCAN": {"the residual resistivity, in µΩ·cm": 66.3, "the same from each cell alone, µΩ·cm": [86.4, 62.6, 50.0], "the same from η of 0.2 to 0.6 eV, µΩ·cm": 73.4, "the same for each spin alone, along the starting moments and against them, as a mean over the cells with spin, µΩ·cm": [100, 190], "the same for the perfect crystal, which should give zero, µΩ·cm": 2.1, "the perfect crystal's for each spin alone, µΩ·cm": [3.9, 4.8], "the perfect crystal's states there": 0.55}, "LDA": {"the residual resistivity, in µΩ·cm": 67.2, "the same from each cell alone, µΩ·cm": [83.9, 62.0, 55.6], "the same from η of 0.2 to 0.6 eV, µΩ·cm": 71.5, "the same for each spin alone, along the starting moments and against them, as a mean over the cells with spin, µΩ·cm": [130, 130], "the same for the perfect crystal, which should give zero, µΩ·cm": 4.2, "the perfect crystal's for each spin alone, µΩ·cm": [8.0, 8.7], "the perfect crystal's states there": 1.2}}, "the methods' range, as % of their mean": 3, "the resistivity over the number of defects for each 100 of all the sites, µΩ·cm": {"r²SCAN": 5.5, "LDA": 5.6}, "the first cell": {"vectors, Å": [[0.01, -9.995, -7.16], [0.015, -6.662, 10.738], [-13.963, 0.019, -0.008]]}, "notes_on_the_results": {"doubts": ["In r²SCAN the cells differ so much that the value is over 15% unsure.", "Any ferromagnetism of this crystal is weak, depends on the functional, and may not be the real crystal's.", "A cell changed its shape by 4%, which a film's surroundings might not allow."]}, "run_times": ["relaxations with the learned potential PET-MAD, and not DFT, 4 runs (183 to 208 atoms): 27 to 106 s each on 4 vCPUs (AMD EPYC, Intel Xeon).", "PBEsol test for moments, in VASP, 4 runs (183 to 208 atoms): 1,918 to 2,523 s each on 32 vCPUs (AMD EPYC, Intel Xeon).", "PBEsol relaxation, in VASP, 8 runs (183 to 208 atoms): 769 to 10,598 s each on 32 vCPUs (AMD EPYC, Intel Xeon).", "r²SCAN single point with optical matrix elements, in VASP, 6 runs (183 to 208 atoms): 8,680 to 15,632 s each on 32 vCPUs (AMD EPYC, Intel Xeon).", "PBEsol single point with optical matrix elements, in VASP, 6 runs (183 to 208 atoms): 5,544 to 10,419 s each on 32 vCPUs (AMD EPYC, Intel Xeon).", "LDA single point with optical matrix elements, in VASP, 6 runs (183 to 208 atoms): 4,674 to 8,086 s each on 32 vCPUs (AMD EPYC, Intel Xeon)."]}